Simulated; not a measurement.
{"formula": "Rh2NiGa", "space_group": "P4/mmm", "property": "magnetic moments under pressure", "method": {"name": "r²SCAN, from cells of slightly less and more volume with the shape and atoms relaxed, at 0 K", "program": "dft", "known_error": "In our tests of r²SCAN on three strongly magnetic metals, the net moment's fall with pressure was within 12% of the measured one in two of them, but three times too small in YFe₂, and in 29 crystals whose d ln m/d ln V was 1 or more, another meta-GGA found no magnetic order in half, and typically differed by a factor of two in the rest."}, "notes": ["The remaining notes are on the crystal's structure and ground state.", "r²SCAN can give a metal moments that are too large, or that the real one lacks, and can choose the wrong order."], "caution": "The crystal's structure or ground state is in some doubt; see the notes after the results.", "structure": {"cell": {"a": 4.177, "c": 2.975}, "sites": [["Rh", "2e", 0, 0.5, 0.5], ["Ni", "1a", 0, 0, 0], ["Ga", "1c", 0.5, 0.5, 0]], "relaxed_in": "r²SCAN", "starting_structure": "a calculated one from the Open Quantum Materials Database"}, "values": {"log_moment_slope_with_log_volume": 0.93, "hydrostatic_bulk_modulus_GPa": 220}, "ground_state": {"method": "r²SCAN", "program": "dft", "energy_above_hull_meV_per_atom": 23, "magnetic_order": "ferromagnetic", "kind_of_order_is_decided_in_this_method": false}, "notes_on_the_results": {"notes": ["With 2% less and more volume (steps of 0.02 in ln V), and the shape and atoms relaxed, in the same magnetic order, the pressure changes by +4.61 and −4.18 GPa, which is a bulk modulus of 220 GPa. Each 1% of volume changes a by 0.33% and c by 0.34%.", "The integral of the spin density's size, which is 0.56 μB per atom, changes by −1.93% when squeezed and by +1.80% when stretched, so d ln m/d ln V is 0.93. The net moment changes by −0.027 and +0.025 μB per formula unit.", "The remaining notes are on the crystal's structure and ground state.", "The crystal lies 23 meV per atom above another structure of this formula, one from the Materials Project in space group Fm-3m.", "The magnetic order is undecided, since the lowest states are too close to rank with confidence."]}, "run_times": {"this_property": ["r²SCAN relaxation in a fixed cell, 5 runs (4 atoms, 3,872 k-points, spin-polarised, 1 step): 10 to 18 s each on 16 vCPUs (Intel Xeon), summing to 74 s."]}}